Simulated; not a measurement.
{"formula": "PdAuGa2", "space_group": "P2_1/m", "property": "Mössbauer parameters", "of": {"nucleus": "197Au"}, "method": {"name": "r²SCAN", "program": "dft", "known_error": "Those of linear gold(I) were 11 to 38% too small, and those of square-planar gold(III) up to 1.9 mm/s off, most of all where the measured one is near zero."}, "notes": ["Spin–orbit coupling is left out, which can move the gradients at and beside Au. In our tests it moved some heavy elements' by next to nothing, and Bi's in Bi₂Se₃ by over half."], "structure": {"cell": {"a": 4.45, "b": 4.888, "c": 5.877, "beta": 90.72}, "sites": [["Pd", "2e", 0.1248, 0.25, 0.3726], ["Au", "2e", 0.1284, 0.25, 0.8714], ["Ga", "2e", 0.6136, 0.25, 0.1354], ["Ga", "2e", 0.6248, 0.25, 0.6128]], "relaxed_in": "r²SCAN", "starting_structure": "a calculated one from the Alexandria database"}, "values": {"sites": {"Au": {"isomer_shift_mm_per_s": null, "quadrupole_splitting_mm_per_s": -0.74, "Vzz_1e21_V_per_m2": -6.41, "asymmetry": 0.76, "Vzz_axis": "at 12° to its shortest bond (to Ga)"}}}, "ground_state": {"method": "r²SCAN", "program": "dft", "energy_above_hull_meV_per_atom": 102, "magnetic_order": "none"}, "notes_on_the_results": {"notes": ["The parameters are for atoms at rest. Velocities are for the γ ray of 77.3 keV. The splitting has the sign of eQVzz, for the ground level's tabulated quadrupole moment Q of +547 mb (Stone, IAEA, INDC(NDS)-0833, 2021).", "At Au the isomer shift comes out as +1.95 mm/s.", "By Löwdin's projections in the DFT code, Au's d orbitals hold 9.59 electrons, and dxy + dx²−y² − (dxz + dyz)/2 − dz² is +0.01, with z along the axis of Vzz. These counts move charge from anions to cations, so they compare only between sites with like neighbours, and to about 0.03 electron. A positive imbalance makes Vzz more positive, but uneven p orbitals, which aren't counted, often outweigh it.", "The isomer shift is against a source in Pt, from the density at the nucleus by a straight line that is fitted to the measured shifts of 12 sites. It misses those by nearly a fifth of their range, so the shift isn't given as a value."]}, "run_times": {"this_property": ["r²SCAN single point with electric field gradients (8 atoms, 3,024 k-points): 29 s on 16 vCPUs (Intel Xeon).", "r²SCAN single point with electric field gradients on a coarser k-mesh as a check (8 atoms, 1,440 k-points): 1.8 min on 4 vCPUs (Intel Xeon).", "r²SCAN single point (8 atoms, 672 k-points): 22 s on 16 vCPUs (Intel Xeon).", "Together these used 21 vCPU-minutes."]}}